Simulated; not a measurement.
{"formula": "TbNiIn", "space_group": "P-62m", "property": "orbital make-up of the electronic states", "method": {"name": "r²SCAN, with Löwdin's projections of the states", "program": "our DFT code", "known_error": "In our tests on 61 crystals, our DFT code and VASP agreed within 0.05 eV on a centre and 1 point on a share nine times in ten, but another choice of orbitals often changes a share by 10 to 60% of itself, and typically moves a centre by 0.1 eV, or by 0.3 for an early metal's d and 0.7 for a metal's p."}, "notes": ["Our DFT code projects the states on free atoms' orbitals, made orthogonal by Löwdin's method, and our own script averages over energy, so counts and shares are approximate.", "A shell's centre is the mean energy of the middle 80% of its filled states, over all its element's atoms, and its marks are the means around their 10% and 90% points. Its count includes its share of the bonds, so a formally empty shell has one too.", "Energies are from the Fermi level, and states are counted down to −12 eV, or −17 for Tb 5d, In 5s and In 5p. A shell may have gaps between its marks, so its centre is a mean and needn't be a level. Weight in a distant band can pull a mark far out, and the centre too.", "Densities of states are of both spins, and are converged to about 5%, except beside narrow peaks and in dips. Those at the Fermi level are averaged over about 0.1 eV, so beside a steep edge they take in its tail.", "The rest of the states lies in shells that aren't named, such as most elements' outer s, or in no orbital, as between the atoms. Most metals' empty p shells aren't projected on, so their neighbours' counts and shares take in part of that weight.", "The d shell of Tb is wide enough to take in part of the neighbours' states, so its weight in the filled states and at the Fermi level can be too high.", "These states are calculated without spin–orbit coupling, which would split In 5p.", "The remaining notes are on the crystal's structure and ground state.", "Tb is calculated as trivalent, with its 4f electrons held in the core, so their moment and levels are left out. Its PAW file is pslibrary's, regenerated with an added f projector that was set by agreement with VASP."], "caution": "The crystal's structure or ground state is in some doubt; see the notes after the results.", "values": {"filled_shells": {"Tb 5d": {"electrons_per_atom": 2.2, "centre_eV": -2.1, "lower_mark_eV": -5.3, "upper_mark_eV": -0.3}, "Ni 3d": {"electrons_per_atom": 8.9, "centre_eV": -1.62, "lower_mark_eV": -2.3, "upper_mark_eV": -1.0}, "In 5s": {"electrons_per_atom": 1.1, "centre_eV": -5.88, "lower_mark_eV": -8.0, "upper_mark_eV": -2.5}, "In 5p": {"electrons_per_atom": 2.3, "centre_eV": -2.45, "lower_mark_eV": -5.6, "upper_mark_eV": -0.3}}, "states_at_the_fermi_level_per_eV_per_atom": 0.93, "mean_states_per_eV_per_atom_in_ranges_from_the_fermi_level": {"−1.5 to 0 eV": 1.15, "−0.3 to 0 eV": 0.79, "0 to 0.3 eV": 0.64, "0 to 1.5 eV": 0.45}, "shares_at_the_fermi_level_percent": {"Tb 5d": 38, "In 5p": 31, "Ni 3d": 21, "In 5s": 1, "the rest": 9}, "states_at_the_fermi_level_per_eV_per_atom_of_its_element": {"Tb 5d": 1.05, "Ni 3d": 0.59, "In 5s": 0.032, "In 5p": 0.87}}, "structure": {"cell": {"a": 7.425, "c": 3.77}, "sites": [["Tb", "3f", 0.4119, 0, 0], ["Ni", "1a", 0, 0, 0], ["Ni", "2d", "1/3", "2/3", 0.5], ["In", "3g", 0.7472, 0, 0.5]], "relaxed_in": "r²SCAN", "starting_structure": "a calculated one from the Materials Project"}, "ground_state": {"method": "r²SCAN", "program": "our DFT code", "energy_above_hull_meV_per_atom": 5, "magnetic_order_without_4f_moments": "none"}, "notes_on_the_results": {"notes": ["Within 1.5 eV of the Fermi level the density of states, per eV and atom and averaged over about 0.1 eV, is highest (3.97) at the lower end of that range. Within 1.5 eV of the Fermi level it is lowest (0.30) at +0.90 eV.", "The remaining notes are on the crystal's structure and ground state.", "Learned potentials relaxed some other structures of this formula and put them higher, and DFT didn't calculate them, so one may still be lower."]}, "run_times": {"this_property": ["Our DFT code, r²SCAN single point with density of states (9 atoms, 360 k-points, 1,700-point k-mesh for the density of states): 29 s on 16 vCPUs (AMD EPYC)."]}}